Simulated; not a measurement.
{"formula": "Cs4USe4", "space_group": "I-42m", "property": "magnetic ground state among collinear orders", "method": {"name": "r²SCAN+rVV10", "program": "dft", "known_error": "On compounds of Ce, Yb and the actinides in our tests, it told rightly whether a magnet has a net moment or is an antiferromagnet in 29 of 41, and gave moments to 30 of 43 that have no magnetic order. Its competing phases and elements may have used any of our builds. Put on one zero, their energies agreed within 0.13 meV per atom in nine of ten, but about one magnetic run in fifty ended in another state."}, "notes": ["The moments are spins alone, and a site's is that within a sphere whose radius is about 0.4 of its atom's shortest bond.", "The values with spin–orbit coupling rest on a further run, with no atom moved and the spins started along c. All the others leave it out. A small change in an actinide's spin doesn't show that the coupling matters little.", "A partly filled 5f shell has several states in r²SCAN, and a calculation can end in one that is up to 0.1 eV per atom above the lowest, with another gap and another ranking of the magnetic orders.", "The moments on uranium are the spins alone, without the orbital moment, which opposes the spin and is usually as large or larger. The real moments on uranium, and their order, may be quite different, or they may vanish.", "r²SCAN puts the filled 5f levels of uranium too high and the empty ones too low, so the real gap may be much wider than r²SCAN's.", "With spin–orbit coupling a gap in r²SCAN+rVV10 is usually too narrow, so it needn't be nearer the real one than the gap without."], "caution": "Some of these results are doubtful; see the notes after them.", "structure": {"cell": {"a": 7.346, "c": 14.594}, "sites": [["Cs", "8i", 0.1949, 0.1949, 0.3563], ["U", "2a", 0, 0, 0], ["Se", "8i", 0.2077, 0.2077, 0.1098]], "relaxed_in": "r²SCAN+rVV10", "starting_structure": "a calculated one from the Alexandria database"}, "values": {"magnetic_order": "ferromagnetic", "kind_of_order_is_decided_in_this_method": false, "net_moment_μB_per_formula_unit": 2.0, "magnetisation_T": 0.059, "site_moments_μB": {"U": 1.83, "Se": -0.04}, "with_spin_orbit": {"sizes_of_spin_moments_μB": {"U": 1.73}, "net_spin_moment_μB_per_formula_unit": 1.92}, "without_it_on_the_same_k_points": {"sizes_of_spin_moments_μB": {"U": 1.83}, "net_spin_moment_μB_per_formula_unit": 2.0}, "list_of_orders_from_another_structure_or_filling": [{"order": "parallel spins", "energy_meV_per_magnetic_atom": 0}, {"order": "spins opposed in none of the U–U pairs at 7.35 Å and all at 8.95 Å", "energy_meV_per_magnetic_atom": 0.2}, {"order": "spins opposed in all of the U–U pairs at 7.35 Å and all at 8.95 Å", "energy_meV_per_magnetic_atom": 0.3}, {"order": "spins opposed in all of the U–U pairs at 7.35 Å and none at 8.95 Å", "energy_meV_per_magnetic_atom": 2.3}]}, "ground_state": {"method": "r²SCAN+rVV10", "program": "dft", "energy_above_hull_meV_per_atom": 72}, "notes_on_the_results": {"notes": ["By their coarse meshes of k-points, the list's energies can be several meV off.", "The runs in the list of orders had another structure, spin state or filling of the orbitals than the ground state, so their energies don't measure the coupling of its spins.", "The magnetic order is undecided, since the lowest states are too close to rank with confidence. One of them has opposed spins and no net moment, and the values are for another.", "This is the lowest state found from 11 collinear starts. The list's distances and energies, per U, are from rougher runs with fewer k-points, on one structure close to the final one. With the two compared states relaxed and with the full k-points, the best other state lies 0.2 meV per U higher.", "Parallel spins gain 238 meV per U on leaving the crystal's symmetry, under which the electrons share a degenerate level's orbitals equally. That comes from filling some of those orbitals rather than others, together with the distortion, and mostly from the filling if the atoms hardly move.", "Spin–orbit coupling, which the search of orders leaves out, splits an f shell's levels by itself, so the real crystal may gain nothing by distorting."]}}